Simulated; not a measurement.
{"formula": "YbSiF7", "space_group": "P2_1", "property": "relaxed structure and formation energy", "method": {"name": "r²SCAN", "program": "our DFT code", "known_error": "On oxides and halides in our tests, it missed measured formation enthalpies by 0.07 eV per atom and volumes by 1% on average. Its competing phases and elements may have used any of our builds. Put on one zero, their energies agreed within 0.13 meV per atom in nine of ten, but about one magnetic run in fifty ended in another state."}, "notes": ["The values with spin–orbit coupling rest on a further run, with no atom moved and the spins started along c. All the others leave it out. In our tests on six compounds, our DFT code and VASP differed by 0.01 eV per atom on average in the coupling's effect on the formation energy.", "The hull is built from a list of measured and predicted phases of these elements, in the same method. Most of those were relaxed by a learned potential and then loosely by DFT, which in a few left the potential's cell as it was.", "A label such as F1 counts that element's sites, in the structure's order.", "The formation energy is relative to fcc Yb, diamond Si and F₂ molecules.", "Our list of phases has no other structure of this formula, so none was compared.", "r²SCAN binds trivalent Yb too weakly, by about 0.6 eV for each Yb atom beyond its usual error, and divalent YbCl₂ by 0.4, in our tests against measurement. It also puts Yb's filled 4f levels too high, which narrows the gap of a compound of divalent Yb or closes it.", "Beside the open 4f shell of trivalent Ce, Eu or Yb, the gap in r²SCAN usually opens at the 4f levels, and was 4 to 8 times too narrow in our tests on five oxides.", "With spin–orbit coupling a gap in r²SCAN is usually too narrow, so it needn't be nearer the real one than the gap without.", "r²SCAN can choose the wrong magnetic order, or give one to a crystal that really has none."], "caution": "Some of these results are doubtful; see the notes after them.", "structure": {"cell": {"a": 5.662, "b": 5.156, "c": 7.615, "beta": 102.03}, "sites": [["Yb", "2a", 0.1629, 0, 0.1891], ["Si", "2a", 0.308, 0.0178, 0.7206], ["F", "2a", 0.0873, 0.7952, 0.7115], ["F", "2a", 0.1006, 0.2606, 0.7], ["F", "2a", 0.0908, 0.6426, 0.0353], ["F", "2a", 0.2686, 0.0064, 0.4955], ["F", "2a", 0.3534, 0.0343, 0.9465], ["F", "2a", 0.4747, 0.2859, 0.2607], ["F", "2a", 0.4791, 0.7474, 0.2769]], "relaxed_in": "r²SCAN", "before_relaxation": {"source": "a guess, made by putting other elements into another crystal's structure, and relaxing or resizing it with learned potentials", "space_group": "P2_1", "cell": {"a": 5.608, "b": 5.192, "c": 7.611, "beta": 102.41}, "sites": [["Yb", "2a", 0.1651, 0, 0.1877], ["Si", "2a", 0.3056, 0.0167, 0.7193], ["F", "2a", 0.0828, 0.7952, 0.7096], ["F", "2a", 0.0964, 0.2577, 0.7016], ["F", "2a", 0.0958, 0.6427, 0.0333], ["F", "2a", 0.2657, 0.0068, 0.4939], ["F", "2a", 0.3544, 0.0318, 0.9465], ["F", "2a", 0.4739, 0.2861, 0.2615], ["F", "2a", 0.4804, 0.7469, 0.2782]]}}, "values": {"formation_energy_eV_per_atom": -3.729, "energy_above_hull_meV_per_atom": 0, "cohesive_energy_eV_per_atom": 5.16, "band_gap_eV": 1.17, "gap_is_direct": true, "least_direct_gap_eV": 1.17, "density_g_per_cm3": 5.1, "volume_Å3_per_atom": 12.08, "magnetic_order": "ferromagnetic", "kind_of_order_is_decided_in_this_method": false, "net_moment_μB_per_formula_unit": 1.0, "formation_energy_with_spin_orbit_eV_per_atom": -3.742, "band_gap_with_spin_orbit_eV": 0.85, "dimensions_of_bonding": 3, "is_polar": true, "nearest_neighbours_Å": {"Si–F": 1.68, "Yb–F": 2.12}, "neighbours": {"Yb": "8 F at 2.12 to 2.33 Å", "Si": "6 F (1 at 1.68, 3 at 1.69 and 2 at 1.70 Å) [SiF₆ octahedron]", "F1, F2, F4, F5, F6 and F7": "1 Si at 1.68 to 1.70 Å and 1 Yb at 2.20 to 2.33 Å", "F3": "2 Yb at 2.12 and 2.18 Å (138° apart)"}, "shortest_distances_of_other_pairs_Å": {"Yb–Si": 3.81}, "lowest_mixture_of_other_formulas": [{"formula": "SiF4", "space_group": "I-43m", "share_of_atoms": 0.556, "formation_energy_eV_per_atom": -3.381, "structure_is_from": "the Materials Project"}, {"formula": "YbF3", "space_group": "Pnma", "share_of_atoms": 0.444, "formation_energy_eV_per_atom": -4.123, "structure_is_from": "the Materials Project"}], "energy_above_that_mixture_meV_per_atom": -18}, "notes_on_the_results": {"notes": ["DFT reaches this structure both by itself and after a learned potential has taken the relaxation's first steps. No distortion of lower symmetry was looked for, except any that an order of spins or orbitals brings, so the crystal may be unstable against one.", "The lowest orders that were compared lie within 1 meV per magnetic atom of each other, so in this method the crystal would order only below about 10 K, if at all, unless other pairs of spins couple more strongly.", "Through its 8 F, Yb shares corners with 2 Yb and 6 Si. Through its 6 F, Si shares corners with 6 Yb.", "The relaxed crystal is itself among the listed phases, one built by analogy with a form of YSnF₇.", "The magnetic order is undecided, since the lowest states are too close to rank with confidence.", "The band gap is direct, at Γ. Both edges of the gap belong to the minority spin."]}, "run_times": {"relaxation_and_ground_state": ["The learned potential PET-MAD, first guess at the structure, which DFT may not use (18 atoms): 15 s on 4 vCPUs (AMD EPYC).", "Our DFT code, r²SCAN single point, 9 runs (18 atoms): from 27 s (36 k-points, light settings) to 76 s (48 k-points, spin-polarised) on 4 vCPUs (Intel Xeon), summing to 6.9 min.", "Our DFT code, r²SCAN single point, 11 runs (spin-polarised): from 12 s (36 atoms, 18 k-points, light settings) to 86 s (36 atoms, 105 k-points) on 16 vCPUs (Intel Xeon), summing to 5.3 min.", "Our DFT code, r²SCAN relaxation, 2 runs (18 atoms, spin-polarised): 25 s (36 k-points, 5 steps) and 46 s (48 k-points, 7 steps) on 16 vCPUs (Intel Xeon).", "Our DFT code, r²SCAN single point with band energies, 3 runs (18 atoms, spin-polarised): from 17 s (36 k-points, bands at 15 k-points) to 83 s (210 k-points, bands at 112 k-points) on 16 vCPUs (Intel Xeon), summing to 2.3 min.", "Our DFT code, r²SCAN+SOC single point with band energies, 2 runs (18 atoms, 36 k-points): 30 s (bands at 15 k-points) and 62 s (with a search for the band edges over many further k-points) on 16 vCPUs.", "Together these used 3.2 vCPU-hours."]}}